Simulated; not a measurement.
{"formula": "Ba2Ta2O7", "space_group": "C2/m", "property": "refractive index and optical absorption", "method": {"name": "r²SCAN by independent particles, moved to HSE06's gap, without excitons, local fields, phonons or spin–orbit coupling", "program": "dft", "known_error": "In our tests on 54 crystals with direct gaps over 1.2 eV, it missed the refractive index measured below the gap by 3% on average, while Abbe numbers were about a quarter too high, and absorption near the edge was often only half the measured."}, "notes": ["The onsets share the error of HSE06's gap. In our tests on 35 oxides of early transition metals to which it gave over 4 eV, HSE06's gap was always wider than the measured one, mostly an edge of absorption, by 1.0 eV on average.", "The remaining notes are on the crystal's structure and ground state.", "In a wide-gap oxide of Ti, V, Nb, Ta, Mo or W, the gap in r²SCAN is typically 0 to 15% below the measured edge of absorption, by our tests."], "values": {"refractive_index_at_long_wavelengths": 1.75, "electronic_permittivity": 3.06, "refractive_index_at_589_nm": 1.78, "refractive_index_at_589_nm_by_polarisation": {"at 23° from a": 1.74, "at 34° from c": 1.79, "along b": 1.8}, "birefringence_at_long_wavelengths": 0.057, "birefringence_at_589_nm": 0.06, "abbe_number": 43, "onset_of_direct_absorption_at_1_per_μm_eV": 6.24, "onset_above_band_gap_eV": 0.54, "onset_of_direct_absorption_at_10_per_μm_eV": 6.64, "direct_absorption_at_589_nm_per_μm": 0, "efficiency_of_an_ideal_solar_cell_0.5_μm_thick_by_direct_absorption_percent": 0.0}, "structure": {"cell": {"a": 7.961, "b": 10.555, "c": 5.474, "beta": 101.68}, "sites": [["Ba", "4g", 0, 0.304, 0], ["Ta", "4i", 0.2229, 0, 0.4143], ["O", "2c", 0, 0, 0.5], ["O", "4i", 0.3858, 0, 0.7038], ["O", "8j", 0.2396, 0.1428, 0.2298]], "relaxed_in": "r²SCAN", "starting_structure": "a calculated one from the Alexandria database"}, "ground_state": {"method": "r²SCAN", "program": "dft", "energy_above_hull_meV_per_atom": 145, "magnetic_order": "none"}, "notes_on_the_results": {"notes": ["Every transition is moved up by 1.00 eV, which makes the least direct gap 5.73 eV, as in HSE06. The band gap in HSE06 is 5.70 eV, and without phonons nothing is absorbed between the two.", "The transition across r²SCAN's least direct gap, at Γ, is weak: its Kane energy 2|p|²/m is 0.30 eV, as a mean over polarisations. The first transition at that point whose mean Kane energy is 1 eV or more lies 1.39 eV higher.", "Direct absorption that is under 1 per μm, but can still matter in a thick piece, begins at the least direct gap of 5.73 eV.", "Some polarisation reaches 1 per μm at 5.87 eV, and at 6.39 eV all of them do, a spread of 0.51 eV. The first polarisation lies at 38° from c and the last at 30° from a, 71° apart.", "Up to 13 eV, the mean ε₂, smoothed, has peaks of 2.9 at 7.1 eV, 4.2 at 7.9 eV, 4.7 at 9.9 eV and 3.4 at 11.9 eV.", "The remaining notes are on the crystal's structure and ground state.", "Another structure of this formula, one from the Materials Project in space group Cmcm, lies 132 meV per atom below the crystal."]}, "run_times": {"this_property": ["HSE06 single point with band energies (11 atoms, 24 k-points, bands at 4 k-points): 13 s on 16 vCPUs (AMD EPYC).", "r²SCAN single point with independent-particle optics, 2 runs (11 atoms, 80 k-points): 17 s (1 k-point for the optics, 46 empty bands) and 3.1 min (64 empty bands) on 4 vCPUs (AMD EPYC).", "Together these used 17 vCPU-minutes."]}}